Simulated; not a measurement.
{"formula": "Sr2Ca(BO3)2", "space_group": "R-3m", "property": "point defect", "of": {"defect": "Ca vacancy"}, "method": {"name": "r²SCAN supercell at one k-point, searched from several starting structures in PBEsol, corrected for its size, and set against HSE06's band edges", "program": "VASP 6.6.1, with our DFT code for the band edges and the permittivity, and pydefect 0.10.1 for the correction"}, "notes": ["Charges from +2 to −2 were calculated, in a supercell of 66 atoms whose images lie 10.0 Å apart. There, at one mean-value k-point, away from Γ, VASP relaxed eight defect structures with PBEsol, and then, with r²SCAN, the best at each charge that the defect held. A relaxation stops, often at its first step in the second functional, once it is predicted to gain under 4 meV more in the first or 8 meV in the second, and that gain is counted. One that runs out of steps may have up to 50 meV left. The size correction (after Kumagai and Oba) uses a static permittivity of 8.8 to 12.8 by axis.", "The remaining notes are on the crystal's structure and ground state.", "The gap in r²SCAN is typically 20 to 30% too narrow, by our tests."], "caution": "Some of these results are doubtful; see the notes after them.", "structure": {"cell": {"a": 5.293, "c": 17.506}, "sites": [["Sr", "6c", 0, 0, 0.2103], ["Ca", "3a", 0, 0, 0], ["B", "6c", 0, 0, 0.4224], ["O", "18h", 0.1504, 0.8496, 0.5773]], "relaxed_in": "r²SCAN", "starting_structure": "a calculated one from the Open Quantum Materials Database"}, "values": {"stable_charges": null, "transition_levels": null, "formation_energy_with_fermi_level_at_valence_band_top_eV": null, "formation_energy_with_fermi_level_in_mid_gap_eV": null}, "ground_state": {"method": "r²SCAN", "program": "our DFT code", "energy_above_hull_meV_per_atom": 30, "magnetic_order": "none"}, "notes_on_the_results": {"notes": ["The band edges are HSE06's, by our DFT code, 5.2 eV apart. Aligned by the mean electrostatic potential, HSE06's valence-band top lies 0.80 eV below r²SCAN's, and its conduction-band bottom 0.25 eV above r²SCAN's, whose gap is 4.17 eV with the supercell's settings. Unless it is said below, a deep level stays put while those edges move, so its depth changes by that edge's shift.", "The defect's levels aren't settled, since at a charge of 0 the whole cell rearranged. Started from the same rearrangement, the perfect supercell falls by 1.16 eV in PBEsol, so at the search's rough settings the crystal itself isn't stable.", "The study goes on without counting those runs of the defect, so none of the numbers below is settled. That leaves no calculated state at a charge of 0, though one there may be stable. It may lie far lower, so any formation energy below may be far too high, and any charge beyond those that were calculated is a guess. As the Fermi level rises through the gap, the defect's charge goes from 0 to −1, then −2. (0/−1) isn't settled: at a charge of 0, a state that holds its hole may be missing. (−1/−2) isn't settled: at a charge of −1, not every starting structure settled in the search for a distortion that traps its hole. It isn't known whether the defect can turn positive.", "At a charge of −2, its 6 nearest O (at first 2.29 Å away) move about 0.2 Å outwards.", "Formation energy, not settled: 1.09 eV with the Fermi level in mid-gap (5.91 eV or less at the valence-band top and −4.13 eV at the conduction-band bottom), under the conditions of growth that favour the defect most, with a chemical potential, counted from the element at 0 K, of −5.84 eV for Ca, in equilibrium with O₂ gas at 1000 K and 1 bar, solid Ca₃(BO₃)₂ from the Materials Project, solid Sr₃(BO₃)₂ from the Materials Project and solid SrCaB₂O₅ (structure by analogy). Under the conditions that favour it least, it costs 4.25 eV more. Where the energy is below zero, the defect would form until it had moved the Fermi level. These energies put the crystal 30 meV per atom above its competing phases of other formulas, so it is taken as level with them, which narrows the chemical potentials' range or fixes them.", "At a charge of +2 and 0 at least one starting structure didn't settle, or rearranged the whole cell, and is left out. At a charge of 0 or above, the vacancy's holes can bond the anions around it in many ways. So further starting structures brought those anions together, or moved one towards the empty site. The most promising new structures, if any, were also relaxed in r²SCAN, and count where it finds them clearly lower. A still lower one isn't ruled out.", "These further numbers aren't settled. A state at a charge of 0 isn't counted, since the whole cell rearranged. If it is counted, then by r²SCAN's own states, at 0 and −2, (0/−2) lies 1.18 eV above the valence-band top. A rearranged cell's energy may include the 1.16 eV that the perfect supercell gains too. At a charge of −1 the search for a trapped hole found one that is bound by 1.57 eV, but without the hole that structure relaxes in PBEsol to 2.19 eV below the counted one at −2. The distortion that traps the hole costs 1.78 eV, so that its light would peak at 1.87 eV. With a calculated band mass of 1.4 free-electron masses, a hydrogen-like model would bind the hole at a charge of −1 by roughly 0.61 eV, though it doesn't hold for so tight an orbit.", "The remaining notes are on the crystal's structure and ground state.", "Another structure of this formula, one from OQMD in space group C2/m, lies 27 meV per atom below the crystal."], "on_the_method": {"known_error": "This sort of defect wasn't checked systematically, but donors' levels deeper than 0.1 eV were 0.4 eV from measured ones on average, and anion vacancies' 0.6 eV; formation energies were 0.5 eV off for Schottky and Frenkel pairs, nearly all in halides, and a like calculation of neutral oxygen vacancies was 0.8 eV off."}}, "run_times": {"this_property": ["Our DFT code, r²SCAN single point (11 atoms, 108 k-points): 6 s on 4 vCPUs (AMD EPYC).", "Our DFT code, HSE06 single point with band energies (11 atoms, 50 k-points, bands at 1 k-point): 22 s on 16 vCPUs (AMD EPYC).", "Our DFT code, r²SCAN single point with band energies (11 atoms, 196 k-points, bands at 4 k-points): 11 s on 4 vCPUs (AMD EPYC).", "Our DFT code, r²SCAN DFPT Γ-point phonons, permittivity and Born charges with their ground state (11 atoms, 108 k-points, further k-points of its own for the field's response): 19 s on 16 vCPUs (AMD EPYC).", "pydefect, finite-size charge corrections, 13 runs: 2 to 5 s each on 4 vCPUs, summing to 37 s.", "Its runs, timed or not, include those on the perfect crystal, and any on an element, but not those behind its hull of competing phases."]}}